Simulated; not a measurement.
{"formula": "LaSiBO5", "space_group": "P3_1", "property": "point defect", "of": {"defect": "Be on B's site"}, "method": {"name": "r²SCAN supercell at one k-point, searched from several starting structures in PBEsol, corrected for its size, and set against HSE06's band edges", "program": "VASP 6.6.1, with our DFT code for the band edges and the permittivity, and pydefect 0.10.1 for the correction", "known_error": "Twenty-four acceptors' levels were 0.26 eV from measured ones on average, and mostly too deep, and localised holes were up to 0.8 eV too deep; formation energies were 0.5 eV off for Schottky and Frenkel pairs, nearly all in halides, and a like calculation of neutral oxygen vacancies was 0.8 eV off."}, "notes": ["Charges from +1 to −1 were calculated, in a supercell of 72 atoms whose images lie 9.6 Å apart. There, at one mean-value k-point, away from Γ, VASP relaxed nine defect structures with PBEsol, and then, with r²SCAN, the best at each charge that the defect held. A relaxation stops, often at its first step in the second functional, once it is predicted to gain under 4 meV more in the first or 8 meV in the second, and that gain is counted. One that runs out of steps may have up to 50 meV left. The size correction (after Kumagai and Oba) uses a static permittivity of 10.4 to 11.8 by axis.", "The remaining notes are on the crystal's structure and ground state.", "The gap in r²SCAN is typically 20 to 30% too narrow, by our tests."], "caution": "Some of these results are doubtful; see the notes after them.", "structure": {"cell": {"a": 6.89, "c": 6.738}, "sites": [["La", "3a", -0.0008, 0.4093, 0], ["Si", "3a", -0.002, 0.4135, 0.5016], ["B", "3a", 0.1011, 0.1133, 0.3123], ["O", "3a", -0.0513, 0.9476, 0.4518], ["O", "3a", 0.1348, 0.6068, 0.6611], ["O", "3a", 0.1532, 0.3465, 0.361], ["O", "3a", 0.3324, 0.1414, 0.3137], ["O", "3a", 0.5458, 0.3987, 0.6716]], "relaxed_in": "r²SCAN", "starting_structure": "a measured one from the Crystallography Open Database"}, "values": {"host_band_gap_eV": 7.18, "stable_charges": [1, 0, -1], "transition_levels": [{"charges": "+1/0", "above_valence_band_eV": null, "below_conduction_band_eV": null}, {"charges": "0/-1", "above_valence_band_eV": 1.62, "below_conduction_band_eV": 5.55, "kind": "hole localised at the defect"}], "formation_energy_with_fermi_level_at_valence_band_top_eV": {"+1": 0.55, "0": 0.96, "-1": 2.58}, "formation_energy_with_fermi_level_in_mid_gap_eV": -1.0, "growth_for_these_energies": {"favours_the_defect": "most", "chemical_potentials_from_elements_at_0_K_eV": {"Be": -4.86, "B": -5.14}, "in_equilibrium_with": ["O₂ gas at 1000 K and 1 bar", "solid BeO from the Materials Project", "solid La₂Si₂O₇ from the Materials Project"]}, "unpaired_electrons": {"+1": 0, "0": 1, "-1": 0}, "capture_of_a_carrier": {"charge_before": 0, "captures": "electron", "zero_phonon_line_eV": 5.56, "relaxation_energy_eV": 1.49, "mean_phonon_energy_meV": 92, "huang_rhys_factor": 16.2, "classical_barrier_to_nonradiative_capture_eV": 2.78, "emission_peak_if_radiative_eV": 4.07, "emission_width_at_300_K_eV": 0.9}}, "ground_state": {"method": "r²SCAN", "program": "our DFT code", "energy_above_hull_meV_per_atom": 0, "magnetic_order": "none"}, "notes_on_the_results": {"notes": ["Aligned by the mean electrostatic potential, HSE06's valence-band top lies 0.86 eV below r²SCAN's, and its conduction-band bottom 1.05 eV above r²SCAN's, whose gap is 5.28 eV with the supercell's settings. Unless it is said below, a deep level stays put while those edges move, so its depth changes by that edge's shift.", "The level (+1/0) isn't settled, since if the localised hole comes out too deep, it comes out too near the valence band. The crossing (+1/−1) doesn't depend on that, and lies 1.02 eV above the valence-band top. At the level (0/−1) the hole is localised on a single O (one with 1 B, 1 Be and 2 La neighbours). Its energy is taken from the orbital that it empties, in the distorted cell with that orbital filled, since r²SCAN would spread it out, and moves with the valence-band top from r²SCAN to HSE06.", "At a charge of −1, it has 4 O at 1.58 to 1.65 Å, where B had 4 O at 1.44 to 1.51 Å. At a charge of +1, it has 4 O at 1.52 to 1.71 Å, where B had 4 O at 1.44 to 1.51 Å, and lies 0.4 Å off the site, and two O have formed a bond of 1.53 Å. At a charge of 0 the defect has the localised hole. 55% of its orbital is on one O, with 33% in all on two more O nearby. The first O's bond to B, of 1.41 Å, lengthens by 0.05 Å, its bond to Be, of 1.58 Å, lengthens by 0.07 Å, and its 2 bonds to La, of 2.42 to 3.36 Å, change by between −0.07 and +0.25 Å.", "At a charge of 0 the defect can capture an electron from the conduction-band bottom, which frees 5.56 eV. The atoms then move, by 3.4 amu^½ Å in mass-weighted distance, and give 1.49 eV to phonons, so the emission peaks at 4.07 eV. Of that relaxation, 0.44 eV is the correction for the cell's size, mostly for the ions' polarisation beyond it. The motion and its forces are only those within the cell. By the forces that set off that motion, the phonons' mean energy is 92 meV, and so the Huang–Rhys factor is 16. That makes the band 0.87 eV wide at half its height in the cold, and 0.90 eV at 300 K. The two states' parabolas cross 2.8 eV up, which is the classical barrier to capture without light. Any error in HSE06's gap passes into these energies. Stiff modes rule the phonons' mean energy, so the Huang–Rhys factor is a lower bound. In our tests in GaN, this method's emission peaks were 0.15 to 0.9 eV too low.", "Much of the conduction-band bottom lies on La, whose 4f levels r²SCAN misplaces, so the defect's levels are less sure than usual.", "By this method a hole also traps itself in the perfect crystal, by 0.99 eV, so no more than the rest of its depth binds it to the defect.", "These numbers aren't settled, and are only for information. Counted from the valence-band top, the runs put the level (+1/0) at 0.41 eV.", "O₂ is taken as no richer than at 1000 K and 1 bar, and all else is at 0 K. With the Fermi level less than 4.59 eV below the conduction-band bottom its energy is below zero, so it would form until it had pushed the Fermi level back.", "The charge 0 may not be stable, since its hole moves with a band edge that may lie far beyond HSE06's. This Be has no valence electron left to give once the defect's charge is −1, so at +1 the further holes are on the host's atoms. Only the nearest neighbours are listed, so longer bonds may be left out. HSE06 often makes so wide a gap too narrow, by a few tenths of an eV or, in the widest, by over 2 eV, so levels may lie further from one edge or both than is given, and one just inside the true gap may be missed. The edges' error also passes into the formation energies of charged states, and of those with a shallow or localised carrier.", "The remaining notes are on the crystal's structure and ground state.", "The crystal's relaxation moved far from the starting structure."]}, "run_times": {"this_property": ["Our DFT code, r²SCAN single point (24 atoms, 4×4×4 k-mesh): 14 s on 4 vCPUs (AMD EPYC).", "Our DFT code, HSE06 single point with band energies (24 atoms, 18 k-points, bands at 6 k-points): 1.7 min on 16 vCPUs (AMD EPYC).", "Our DFT code, r²SCAN single point with band energies (24 atoms, 81 k-points, bands at 4 k-points): 20 s on 4 vCPUs (AMD EPYC).", "Our DFT code, r²SCAN DFPT Γ-point phonons, permittivity and Born charges with their ground state (24 atoms, 4×4×4 k-mesh, further k-points of its own for the field's response): 64 s on 16 vCPUs (AMD EPYC).", "pydefect, finite-size charge corrections, 13 runs: 2 to 3 s each on 4 vCPUs, summing to 30 s.", "Its runs, timed or not, include those on the perfect crystal, and any on an element, but not those behind its hull of competing phases."]}}